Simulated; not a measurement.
{"formula": "KV3Sb5", "space_group": "P6/mmm", "property": "a calculation that gave no result", "of": {"calculation": "magnetocrystalline anisotropy", "settings": {"functional": "r2SCAN", "self-consistent": false}}, "method": {"name": "magnetocrystalline anisotropy, for the crystal as relaxed in r²SCAN+rVV10", "program": "dft"}, "notes": ["The remaining notes are on the crystal's structure and ground state.", "A non-collinear magnetic order, of which none was calculated, may be lower.", "r²SCAN+rVV10 can give a metal moments that are too large, or that the real one lacks, and can choose the wrong order."], "caution": "The crystal's structure or ground state is in some doubt; see the notes after the results.", "structure": {"cell": {"a": 5.446, "c": 9.036}, "sites": [["K", "1a", 0, 0, 0], ["V", "3g", 0.5, 0, 0.5], ["Sb", "1b", 0, 0, 0.5], ["Sb", "4h", "1/3", "2/3", 0.2465]], "relaxed_in": "r²SCAN+rVV10", "starting_structure": "a calculated one from the Open Quantum Materials Database"}, "ground_state": {"method": "r²SCAN+rVV10", "program": "dft", "energy_above_hull_meV_per_atom": 25, "magnetic_order": "ferrimagnetic", "kind_of_order_is_decided_in_this_method": false}, "notes_on_the_results": {"notes": ["The anisotropy is not settled, since the spins' response to spin–orbit coupling comes out unstable. An unstable response may be the method's fault, or the calculated collinear order may be no minimum.", "The remaining notes are on the crystal's structure and ground state.", "The magnetic order is undecided, since most of the net moment is that of V spins, alone or in chains or layers, on which the other spins' couplings largely cancel, and no order was obtained that differs only in that these alternate.", "In its magnetic order, a distortion strains the crystal by up to 0.5% and shifts atoms by up to 0.01 Å, which is averaged out in the structure that is given."]}, "run_times": {"this_calculation": ["r²SCAN single point with force-theorem magnetic anisotropy, stopped by an error, 3 runs (9 atoms, 180 k-points, spin-polarised): 35 to 88 s each on 16 vCPUs (AMD EPYC), summing to 2.9 min."]}}